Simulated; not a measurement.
{"formula": "CsKCeS3", "space_group": "C2/c", "property": "band gap", "method": {"name": "HSE06, without phonons or spin–orbit coupling, but for the values that name the coupling", "program": "dft", "known_error": "In our three tests on gaps that end in an empty f level, HSE06 without spin–orbit coupling lay 0 to 1.1 eV above the measured optical gap."}, "notes": ["HSE06's band edges were sought on its k-mesh, at points where the ground state's bands lie at or near their edges, and where its own levels pointed to a narrower gap. So a place that symmetry doesn't fix is usually taken from those bands, and is only rough.", "The change that spin–orbit coupling makes to the gap is from HSE06 made self-consistent with it.", "Coordinates of k are in the reciprocal axes of the conventional cell.", "The remaining notes are on the crystal's structure and ground state.", "r²SCAN leaves the 4f electron of trivalent Ce at the Fermi level, which can make an insulator a metal. A partly filled 4f shell has several states in r²SCAN, and a calculation can end in one that is up to 0.1 eV per atom above the lowest."], "caution": "The crystal's structure or ground state is in some doubt; see the notes after the results.", "structure": {"cell": {"a": 7.487, "b": 15.294, "c": 7.331, "beta": 103.59}, "sites": [["Cs", "4e", 0, 0.2464, 0.25], ["K", "4e", 0, 0.9209, 0.25], ["Ce", "4e", 0, 0.5567, 0.25], ["S", "4e", 0, 0.7221, 0.25], ["S", "8f", 0.2182, 0.4524, 0.5008]], "relaxed_in": "r²SCAN+rVV10", "starting_structure": "a calculated one from the Alexandria database"}, "values": {"band_gap_eV": 2.23, "gap_type": "indirect", "valence_top_at": "near k = (0, 0.5, 0)", "conduction_bottom_at": "zone-boundary point k = (0.5, 0.5, 0)", "least_direct_gap_eV": 2.26, "least_direct_gap_at": "near k = (0, 0.5, 0)", "band_gap_with_spin_orbit_eV": 2.13, "gap_type_with_spin_orbit": "indirect, but nearly direct", "least_direct_gap_with_spin_orbit_eV": 2.14}, "ground_state": {"method": "r²SCAN+rVV10", "program": "dft", "energy_above_hull_meV_per_atom": 94, "band_gap_eV": 1.3, "magnetic_order": "none"}, "notes_on_the_results": {"notes": ["The remaining notes are on the crystal's structure and ground state.", "Its Ce comes out tetravalent, with no moment, which is doubtful in a compound without N, O, F or Cl: in our tests Ce was trivalent in all 30 such compounds that had a gap and a measured structure, though most of their formulas ask for that. So the real crystal, if it exists, may have moments on Ce, and then a narrower gap or none, whatever the method's usual error."]}, "run_times": {"this_property": ["HSE06 single point with band energies, 2 runs (12 atoms, bands at 4 k-points): 2.3 min (12 k-points) and 5.0 min (36 k-points) on 16 vCPUs (Intel Xeon).", "r²SCAN+SOC single point with band energies (12 atoms, 20 k-points, with a search for the band edges over many further k-points): 17 s on 16 vCPUs (Intel Xeon).", "HSE06+SOC single point with band energies (12 atoms, 12 k-points, bands at 2 k-points): 17 min on 16 vCPUs (Intel Xeon).", "r²SCAN single point, 2 runs (12 atoms): 13 s (24 k-points) and 14 s (96 k-points) on 4 vCPUs.", "r²SCAN single point with band energies, 2 runs (12 atoms, 24 k-points): 11 s (bands at 43 k-points) and 16 s (bands at 81 k-points) on 16 vCPUs (Intel Xeon).", "r²SCAN single point with band energies (12 atoms, 24 k-points, bands at 16 k-points): 19 s on 4 vCPUs (Intel Xeon).", "Together these used 6.6 vCPU-hours."]}}